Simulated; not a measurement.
{"formula": "Tl3Ce2BiSe6", "space_group": "C2/m", "property": "orbital make-up of the electronic states", "method": {"name": "r²SCAN+rVV10, with Löwdin's projections of the states", "program": "our DFT code", "known_error": "In our tests on 61 crystals, our DFT code and VASP agreed within 0.05 eV on a centre and 1 point on a share nine times in ten, but another choice of orbitals often changes a share by 10 to 60% of itself, and typically moves a centre by 0.1 eV, or by 0.3 for an early metal's d and 0.7 for a metal's p."}, "notes": ["Our DFT code projects the states on free atoms' orbitals, made orthogonal by Löwdin's method, and our own script averages over energy, so counts and shares are approximate.", "A shell's centre is the mean energy of the middle 80% of its filled states, over all its element's atoms, and its marks are the means around their 10% and 90% points. Its count includes its share of the bonds, so a formally empty shell has one too.", "Energies are from the valence-band top, and states are counted down to −12 eV, or −17 for Tl 6s, Tl 6p, Ce 5d, Bi 6s, Bi 6p and Se 4p. A shell may have gaps between its marks, so its centre is a mean and needn't be a level. Weight in a distant band can pull a mark far out, and the centre too.", "The shares of the highest filled and the lowest empty state are means over any states that are degenerate with them. Those within 0.3 eV can differ, since a flatter band nearby can outweigh that state.", "The rest of the states lies in shells that aren't named, such as most elements' outer s, or in no orbital, as between the atoms. Most metals' empty p shells aren't projected on, so their neighbours' counts and shares take in part of that weight.", "The d shell of Ce is wide enough to take in part of the neighbours' states, so its weight in the filled states can be too high.", "The remaining notes are on the crystal's structure and ground state.", "r²SCAN leaves the 4f electron of trivalent Ce at the Fermi level, which can make an insulator a metal. A partly filled 4f shell has several states in r²SCAN, and a calculation can end in one that is up to 0.1 eV per atom above the lowest.", "The ground state's two gaps alone don't show whether spin–orbit coupling has inverted the bands.", "Beside the open 4f shell of trivalent Ce, Eu or Yb, the gap in r²SCAN+rVV10 usually opens at the 4f levels, and was 4 to 8 times too narrow in our tests on five oxides.", "With spin–orbit coupling a gap in r²SCAN+rVV10 is usually too narrow, unless the bands are inverted, so it needn't be nearer the real one than the gap without.", "r²SCAN+rVV10 can choose the wrong magnetic order, or give one to a crystal that really has none."], "caution": "The crystal's structure or ground state is in some doubt; see the notes after the results.", "values": {"filled_shells": {"Tl 6s": {"electrons_per_atom": 1.9, "centre_eV": -5.21, "lower_mark_eV": -6.4, "upper_mark_eV": -1.6}, "Tl 6p": {"electrons_per_atom": 0.9, "centre_eV": null, "lower_mark_eV": null, "upper_mark_eV": -2.2}, "Ce 5d": {"electrons_per_atom": 1.7, "centre_eV": null, "lower_mark_eV": null, "upper_mark_eV": -1.7}, "Ce 4f": {"electrons_per_atom": 1.2, "centre_eV": -0.22, "lower_mark_eV": -2.0, "upper_mark_eV": 0.0}, "Bi 6s": {"electrons_per_atom": 2.0, "centre_eV": -11.14, "lower_mark_eV": -13.9, "upper_mark_eV": -4.7}, "Bi 6p": {"electrons_per_atom": 2.2, "centre_eV": null, "lower_mark_eV": null, "upper_mark_eV": -3.0}, "Se 4p": {"electrons_per_atom": 4.6, "centre_eV": -2.8, "lower_mark_eV": -4.9, "upper_mark_eV": -1.7}}, "shares_within_0.3_eV_of_the_valence_band_top_percent": {"Ce 4f": 99}, "shares_within_0.3_eV_of_the_conduction_band_bottom_percent": {"Tl 6p": 31, "Ce 4f": 23, "Bi 6p": 22, "Ce 5d": 8, "Se 4p": 6, "the rest": 9}, "shares_of_the_highest_filled_state_percent": {"Ce 4f": 99}, "shares_of_the_lowest_empty_state_percent": {"Tl 6p": 39, "Bi 6p": 28, "Ce 4f": 11, "Ce 5d": 6, "Se 4p": 4, "the rest": 12}}, "structure": {"cell": {"a": 7.458, "b": 12.921, "c": 7.995, "beta": 108.11}, "sites": [["Tl", "2a", 0, 0, 0], ["Tl", "4g", 0, 0.3315, 0], ["Ce", "4h", 0, 0.1664, 0.5], ["Bi", "2d", 0, 0.5, 0.5], ["Se", "4i", 0.2407, 0, 0.7167], ["Se", "8j", 0.2369, 0.3343, 0.7138]], "relaxed_in": "r²SCAN+rVV10", "starting_structure": "a calculated one from the Alexandria database"}, "ground_state": {"method": "r²SCAN+rVV10", "program": "our DFT code", "energy_above_hull_meV_per_atom": 3, "magnetic_order": "antiferromagnetic", "kind_of_order_is_decided_in_this_method": false}, "notes_on_the_results": {"notes": ["Part of Tl 6p lies far down, among the s bands, which pull its lower mark down to −13.1 eV, and can pull its centre too, which comes out at −4.75 eV, so neither is given as a value.", "Part of Ce 5d lies far down, among the s bands, which pull its lower mark down to −12.1 eV, and can pull its centre too, which comes out at −3.87 eV, so neither is given as a value.", "Part of Bi 6p lies far down, among the s bands, which pull its lower mark down to −10.7 eV, and can pull its centre too, which comes out at −4.58 eV, so neither is given as a value.", "These states are calculated without spin–orbit coupling, which would split Bi 6p, Ce 4f, Se 4p and Tl 6p, and could mix or swap the make-up of the band edges.", "The remaining notes are on the crystal's structure and ground state.", "The magnetic order is undecided, since the lowest states are too close to rank with confidence.", "The gap depends on the order: in r²SCAN+rVV10 and on the same k-points, another state, with a net moment of 2.0 μB per formula unit, has a gap that is 0.08 eV narrower."]}, "run_times": {"this_property": ["Our DFT code, r²SCAN+rVV10 single point with density of states (12 atoms, 100 k-points, 648-point k-mesh for the density of states, spin-polarised): 2.4 min on 16 vCPUs (AMD EPYC)."]}}